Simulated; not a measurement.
{"formula": "Sc3AsO7", "space_group": "C222_1", "property": "piezoelectric response", "method": {"name": "r²SCAN, from the Berry phases and stresses of strained cells, the Born charges and the vibrations at Γ, at 0 K", "program": "dft", "known_error": "In our tests of r²SCAN on three crystals like wurtzite, d₃₃ was 2 to 20% from the measured one, and a soft crystal's coefficients, or those whose electrons' and atoms' parts largely cancel, can be much further off."}, "notes": ["The coefficients are the independent ones of one domain, in Voigt's notation, with x along a and y in the plane of a and b. e is for a held strain, and d for a free crystal. Both change sign in the inverted crystal.", "The remaining notes are on the crystal's structure and ground state.", "The gap in r²SCAN is typically 20 to 30% too narrow, by our tests."], "values": {"largest_longitudinal_e_C_per_m2": 0.29, "largest_longitudinal_d_pC_per_N": 1.6, "largest_shear_d_pC_per_N": 7.0, "size_of_hydrostatic_d_pC_per_N": 0.0, "largest_longitudinal_g_mV_m_per_N": 8.7, "largest_thickness_coupling_k2_percent": 0.1, "largest_shear_thickness_coupling_k2_percent": 0.6, "largest_clamped_film_e31f_C_per_m2": 0.55, "largest_harvesting_figure_GPa": 1.5, "e_C_per_m2": {"e14": -0.11, "e25": -0.09, "e36": -0.55}, "d_pC_per_N": {"d14": -0.9, "d25": -0.6, "d36": -7.0}, "elastic_constants_GPa": {"C11": 253, "C12": 93.2, "C13": 147, "C22": 383, "C23": 121, "C33": 375, "C44": 123, "C55": 146, "C66": 78.4}}, "structure": {"cell": {"a": 6.989, "b": 9.729, "c": 6.885}, "sites": [["Sc", "4a", 0.0318, 0, 0], ["Sc", "8c", 0.2326, 0.268, 0.7546], ["As", "4a", 0.5018, 0, 0], ["O", "4b", 0, 0.1285, 0.25], ["O", "4b", 0, 0.5646, 0.25], ["O", "4b", 0, 0.8576, 0.25], ["O", "8c", 0.1806, 0.3718, 0.0362], ["O", "8c", 0.1964, 0.3775, 0.4708]], "relaxed_in": "r²SCAN", "starting_structure": "a calculated one from the Alexandria database"}, "ground_state": {"method": "r²SCAN", "program": "dft", "energy_above_hull_meV_per_atom": 18, "magnetic_order": "none"}, "notes_on_the_results": {"notes": ["The longitudinal e is largest in size along (x, y, z) = (0.58, 0.58, 0.58), at −0.29 C/m². Of that, +0.02 comes from the electrons with the atoms held, and −0.31 from the atoms' shifts, to which the vibration at 111 cm⁻¹ (79% Sc and 17% O, by kinetic energy) gives −0.28.", "A plate's most nearly longitudinal thickness vibration has a coupling k² of up to 0.1%, with the plate's normal along (x, y, z) = (0.60, 0.60, 0.53). Along it, the static permittivity with the cell held is 21.1, and the stiffness against stretching is 339 GPa. A shear thickness vibration's k² is up to 0.6%, with the normal along (x, y, z) = (0.75, 0.00, 0.66). Its motion is along (x, y, z) = (0.00, 1.00, 0.00), with an e of 0.33 C/m² in size and a stiffness at zero field of 97.7 GPa. The static permittivity along that normal is 21.6.", "In a film that its substrate holds in the plane, the transverse coefficient e₃₁,f, which is the charge on its faces for a stretch in the plane, is up to 0.55 C/m² in size, with the film's normal along c. With that normal, e₃₁,f is −0.55 C/m² for a stretch along (x, y, z) = (0.71, 0.71, 0.00), against +0.55 for one across that. Of the −0.55, 0.00 comes from the electrons with the atoms held, and −0.55 from the atoms' shifts, to which the vibration at 111 cm⁻¹ (79% Sc and 17% O, by kinetic energy) gives −0.74. The harvesting figure e₃₁,f²/ε is up to 1.5 GPa, with the normal along c, where the film's relative permittivity is 22.7.", "In size, the largest longitudinal d is 1.6 pC/N, along (x, y, z) = (0.58, 0.58, 0.58). The largest voltage coefficient g of a plate with electrodes on its faces, which is d over the free crystal's permittivity, both along its normal, is 8.7 mV m/N, along (x, y, z) = (0.58, 0.58, 0.56). The largest shear coefficient of any cut is 7.0 pC/N in size, with the field along c, and the shear in the plane normal to the field. The crystal isn't polar, so an equal pressure on all sides gives no polarisation."]}, "run_times": {"this_property": ["r²SCAN DFPT Γ-point phonons, permittivity and Born charges with their ground state (22 atoms, 48 k-points, further k-points of its own for the field's response): 60 s on 16 vCPUs (AMD EPYC).", "r²SCAN single point with Berry-phase polarisation, 7 runs (22 atoms, 100 k-points): 18 to 36 s each on 4 vCPUs (AMD EPYC), summing to 3.6 min.", "Together these used 30 vCPU-minutes."]}}